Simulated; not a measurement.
{"formula": "WO3", "space_group": "P2_1/c", "property": "point defect", "of": {"defect": "Sn on W's site"}, "method": {"name": "HSE06 supercell at one k-point, with the atoms relaxed from where r²SCAN left them after a search in PBEsol, and corrected for its size, with r²SCAN's changes of energy in a larger supercell of 160 atoms", "program": "VASP 6.6.1, with our DFT code for the band gap and the permittivities, and pydefect 0.10.1 for the correction", "known_error": "This sort of defect wasn't checked systematically, but donors' levels deeper than 0.1 eV were 0.3 eV from measured ones on average, and anion vacancies' 0.5 eV; those tests had no larger supercell and no relaxation in the hybrid. This method failed a later check on impurities of many sorts, though it would have passed without the cases in Ge. It missed 11 of 52 measured levels, and we allowed at most a fifth. With each missed one put at a band edge, it was off by 17% of the gap on average, and a guess of mid-gap by 24%. That leaves out 54 more, which it hadn't settled or hadn't been run for. Of the 33 in hosts other than Ge it missed 2, and was off by 9%, against that guess's 24%."}, "notes": ["Charges from +2 to −2 were calculated, in a supercell of 64 atoms whose images lie 10.4 Å apart. There, at one mean-value k-point, away from Γ, VASP relaxed 56 defect structures with PBEsol, and then, with r²SCAN, the best at each charge that the defect held. A relaxation stops, often at its first step in the second functional, once it is predicted to gain under 4 meV more in the first or 8 meV in the second, and that gain is counted. One that runs out of steps may have up to 50 meV left. The size correction (after Kumagai and Oba) uses a static permittivity of 10 to 60 by axis.", "This Sn has no valence electron left to give once the defect's charge is −2, so at +2 the further holes are on the host's atoms. Only the nearest neighbours are listed, so longer bonds may be left out.", "In such a compound of W, HSE06's gap may be too wide as well as too narrow, and the levels' depths err with it.", "The remaining notes are on the crystal's structure and ground state.", "The gap in r²SCAN is typically 20 to 30% too narrow, by our tests."], "caution": "Some of these results are doubtful; see the notes after them.", "structure": {"cell": {"a": 5.285, "b": 5.193, "c": 7.742, "beta": 91.37}, "sites": [["W", "4e", 0.2458, 0.2351, 0.2139], ["O", "4e", 0.0395, 0.5372, 0.2827], ["O", "4e", 0.2482, 0.1849, 0.4941], ["O", "4e", 0.4687, 0.5315, 0.7173]], "relaxed_in": "r²SCAN", "starting_structure": "a calculated one from the Materials Project"}, "values": {"host_band_gap_eV": 3.08, "stable_charges": null, "transition_levels": [{"charges": "+2/-2", "above_valence_band_eV": null, "below_conduction_band_eV": null}]}, "ground_state": {"method": "r²SCAN", "program": "our DFT code", "energy_above_hull_meV_per_atom": 0, "magnetic_order": "none"}, "notes_on_the_results": {"notes": ["VASP then relaxed the perfect cell and five of the defect's structures in HSE06, on the same lattice. The perfect cell's atoms moved by up to 0.06 Å, which gained 0.16 eV, and the defect's structures were given the same moves beforehand. The valence-band top is the perfect cell's highest level, moved by r²SCAN's step from its k-point to the true top. The gap of 3.08 eV is HSE06's by our DFT code on r²SCAN's structure, less the 0.01 eV by which relaxing narrowed it at the cell's k-point. These values leave out spin–orbit coupling, which narrows the ground state's gap by 0.02 eV.", "The study in r²SCAN has these doubts. The closed shell at a charge of 0 came out unstable beside a stable open one, from whose structure it wasn't started. So a lower form or spin of it may have been missed, and its energy and levels aren't settled. The hybrid started only from its structures, so a level beside a charge of 0 isn't settled here either.", "With r²SCAN, VASP also relaxed the states that are stable or nearly so in a larger supercell, of 160 atoms whose images lie 13.9 Å apart, and corrected them likewise. That changed their energies by +0.02 eV at +2, +0.02 eV at +1, +0.16 eV at 0, −0.02 eV at −1 and +0.07 eV at −2. HSE06 wasn't run in that cell, and its energies at those charges are given the same changes.", "As the Fermi level rises through the gap, the defect's charge seems to go from +2 to −2. (+2/−2) isn't settled, and came out 1.16 eV above the valence-band top and 1.91 eV below the conduction-band bottom. It takes more than one electron at once (negative U), and there the charge +1 lies 0.05 eV higher, 0 lies 0.70 eV higher and −1 lies 0.02 eV higher.", "Counting from the valence-band top, the study from r²SCAN's energies, in HSE06's gap of 3.09 eV on r²SCAN's structure, has (+2/+1) at 1.02 eV; (+1/−1) at 1.04 eV; (−1/−2) at 1.15 eV. Not all of that study's levels are settled.", "At a charge of −2, it has 6 O at 1.97 to 2.17 Å, where W had 6 O at 1.74 to 2.18 Å. At a charge of +2, it has 5 O at 1.92 to 2.11 Å, where W had 5 O at 1.74 to 1.99 Å (of which 1 O is now 2.52 Å away), and lies 0.7 Å off the site, and one O atom has moved 2.1 Å off its site, and two O have formed a bond of 1.41 Å.", "At a charge of 0 it can rearrange, but the best such structure that was found misses being stable by 0.70 eV where it comes nearest: it has 6 O at 1.95 to 2.09 Å, where W had 6 O at 1.74 to 2.18 Å, and lies 0.4 Å off the site, and one O atom has moved 1.2 Å off its site, and two O have formed a bond of 1.53 Å.", "The defect's own relaxation in HSE06 gained 0.10 eV at +2, 0.07 eV at +1, 0.04 eV at 0, 0.06 eV at −1 and 0.01 eV at −2.", "The following capture's numbers are only for information, and aren't settled, since one of its two states isn't counted as stable. At a charge of +2 the defect can capture an electron from the conduction-band bottom, which frees 1.87 eV. Its luminescence isn't settled, since with the atoms held the charge of +1 didn't stay on the defect, so these numbers are only for information. The atoms then rearrange, by 16.3 amu^½ Å in mass-weighted distance, and give 2.12 eV to phonons, which is more than that, so it gives off no light. Of that relaxation, 0.13 eV is the correction for the cell's size, mostly for the ions' polarisation beyond it. The motion and its forces are only those within the cell. An atom moves by 1.5 Å or more, so that distance is too long if a like site lies nearer. By the forces that set off that motion, the phonons' mean energy is 20 meV, and so the Huang–Rhys factor is 107. The two states' parabolas cross 0.01 eV up, which is the classical barrier to capture without light. Any error in HSE06's gap passes into these energies. This capture is at the level (+2/+1), 1.21 eV above the valence-band top and 1.87 eV below the conduction-band bottom. That isn't among the levels above, since the state at a charge of +1 misses being stable by 0.05 eV where it comes nearest. In that state, with one unpaired electron and 94% of the atoms' spin on two O, it has 6 O at 1.92 to 2.24 Å, where W had 5 O at 1.74 to 1.99 Å, and lies 0.6 Å off the site, and one O atom has moved 1.4 Å off its site, and two O have formed a bond of 1.33 Å.", "This defect has no settled list of stable charges in r²SCAN, HSE06 or DD-RSH-CAM, so the functionals aren't compared on those, or on whether it has donor or acceptor levels. The one level that can be compared is (−1/−2): r²SCAN and DD-RSH-CAM put it 37% and 54% of the way up their gaps, and differ by 17% of the gap. Levels that aren't settled in r²SCAN, HSE06 or DD-RSH-CAM are left out of this comparison, and the functionals may differ more on those. These results aren't independent: each hybrid starts from r²SCAN's structures and spins and tries no other charge, and r²SCAN takes HSE06's band edges."]}, "run_times": {"this_property": ["Our DFT code, r²SCAN single point (16 atoms, 48 k-points): 5 s on 4 vCPUs (AMD EPYC).", "Our DFT code, HSE06 single point with band energies (16 atoms, 48 k-points, bands at 4 k-points): 72 s on 16 vCPUs (Intel Xeon).", "Our DFT code, r²SCAN single point with band energies (16 atoms, 96 k-points, bands at 4 k-points): 7 s on 4 vCPUs (AMD EPYC).", "Our DFT code, r²SCAN DFPT Γ-point phonons, permittivity and Born charges with their ground state (16 atoms, 72 k-points, further k-points of its own for the field's response): 84 s on 16 vCPUs (Intel Xeon).", "pydefect, finite-size charge corrections, 48 runs: 1 to 5 s each on 4 vCPUs, summing to 1.7 min.", "Its runs, timed or not, include those on the perfect crystal, and the semilocal search for the defect's structures."]}}